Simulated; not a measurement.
{"step": "HF* → F* + H*", "face": "Mo(110)", "about": "Part of a network of reactions for the thermal atomic layer deposition of Mo on itself. The slab was cut from the crystal at rev-vdW-DF2's lattice (a = 3.149 Å), and is 6.7 Å thick, with its lowest 50% of atoms held. In rev-vdW-DF2's tests of this slab with Cl, CO and an adatom, a finer k-mesh than the energies' moved an energy of adsorption by up to 0.03 eV (1.5%), a wider cell (where the site was the same) by 0.02 eV (0.8%), and more held layers by 0.02 eV (0.9%), where the percentages are of those energies' mean size. ", "method": "Plane-wave PAW DFT in our DFT code. rev-vdW-DF2 made the structures and vibrations, from starts that learned potentials proposed, and r²SCAN+rVV10, optB88-vdW and RPBE are single points on those structures. optB88-vdW is close kin to rev-vdW-DF2, so their agreement shows little, and RPBE has no dispersion, so it binds large fragments too weakly. A star marks what is adsorbed. Each fragment is alone in its cell on a clean face, where a film that grows is crowded and rough. Energies are electronic, with no zero-point energy unless they say so. The slab is Mo64, with its lowest 32 atoms held, in a cell of 1.12 nm² by 22.5 Å, with a dipole correction. Its k-mesh is 2×2 shifted for structures and 3×3 for energies, which are extrapolated from a Gaussian smearing of 0.2 eV. Each energy had a search for lower electronic states. rev-vdW-DF2's also tested for a magnet, and the other methods have spin only where it found one. Wavenumbers are with the slab held still, so by the reduced mass the stretch of a bond to one of its atoms is too low, by up to about half where that atom is much the lighter. Reactants and products are each at their lowest found, and apart, from runs that aren't among those timed here. Free molecules and solids were relaxed in rev-vdW-DF2 too, in cells and meshes of their own, and each method has one cutoff for them and the slab. Atoms count as bonded within 1.22 times the sum of their covalent radii plus 0.1 Å, and hollows of different stacking aren't told apart.", "search": "The learned potential PET-MAD began 18 scans and 40 guesses with the bonds half made, and refined the lowest, which it also tried at 24 other places. Another learned potential climbed from 32 copies of the lowest tops. DFT tried 1 of the lowest paths, and a lower one may exist. Moves between sites and conformers are taken to be faster than the step. One calculator jumped between all these structures, which is the likely cause of any warning on its trajectory's energy.", "known_errors": ["Against 15 barriers of small molecules on Ru, Rh, Ir and NiAl, derived from measurements (three are those of functionals that match molecular beams, one of them RPBE), the mean absolute error was 0.41 eV (46% of the mean size) in rev-vdW-DF2, 0.50 (55%) in r²SCAN+rVV10, 0.35 (39%) in optB88-vdW and 0.16 (18%) in RPBE. On average rev-vdW-DF2 put the 7 from the gas 0.56 eV (77%) too low, the 5 splittings on the surface 0.29 eV (31%) too low and the 3 recombinations 0.28 eV (22%) too high. In rev-vdW-DF2, 29 differences between them of over 0.2 eV (0.87 on average) were 58% off, and 86% had the right sign. So rev-vdW-DF2 missed our pass mark (0.2 eV and 25%, with differences under 50% off and 85% right in sign). RPBE met it. Trends between faces are barely tested. No measured case had a halogen, a precursor or a large ligand, or was on Mo or a silicide.", "A random 162 steps were searched again on PET-MAD alone, about three times as hard and from another seed. In rev-vdW-DF2 its top was over 0.1 eV lower (about 14% of a typical barrier) in 24, and that much higher in 11. Only 10 of the lower ones were converged saddles that lead to the products, and those were at most 0.5 eV lower.", "As a test of the program alone, VASP made r²SCAN+rVV10 single points on the same structures for 1099 steps of smaller fragments without spin. Its barriers differed from our DFT code's by a mean 0.004 eV (0.6% of their mean size), and by at most 0.03."], "outcome": "The top is a saddle that was converged on DFT's forces, with a negative curvature along its mode. DFT relaxations from its two sides gave the structures before and after it. Those could stop at 0.05 eV/Å, so either may be a shelf and no true minimum.", "top_above_the_reactants_eV": {"rev-vdW-DF2": 0.1, "r²SCAN+rVV10": 0.11, "optB88-vdW": 0.11, "RPBE": 0.16, "range": "0.06 eV, 50% of their mean size (0.01 eV without RPBE)"}, "top_above_the_free_molecule_eV": {"rev-vdW-DF2": -0.21, "r²SCAN+rVV10": -0.29, "optB88-vdW": -0.21, "RPBE": 0.11, "range": "0.40 eV, 195% of their mean size (0.08 eV without RPBE)", "signs": "differ, but only by RPBE's"}, "reaction_energy_eV": {"rev-vdW-DF2": -1.68, "r²SCAN+rVV10": -1.88, "optB88-vdW": -1.73, "RPBE": -1.46, "range": "0.42 eV, 25% of their mean size (0.20 eV without RPBE)", "signs": "agree"}, "rates": {"about": "By transition-state theory, at kT/h over the highest in free energy of the top and the two sides, with no tunnelling, diffusion or count of equivalent paths. Where two fragments meet, a constant is per site, and is to be multiplied by both coverages. The adsorbate's atoms vibrate harmonically on a rigid slab, with imaginary modes and those under 50 cm⁻¹ raised to that, which understates the entropy of what is loosely bound.", "°C": [200, 300, 400], "forward": {"rev-vdW-DF2_zero_point_change_to_the_top_eV": -0.12, "rev-vdW-DF2_prefactor_over_the_top_at_300_°C_per_s": "1.1e+12", "log10_rate_constant_per_s": {"rev-vdW-DF2": [12.2, 12.2, 12.2], "r²SCAN+rVV10": [12.1, 12.1, 12.1], "optB88-vdW": [12.1, 12.1, 12.1], "RPBE": [11.6, 11.6, 11.7], "range": [0.6, 0.6, 0.5], "range_without_RPBE": [0.1, 0.1, 0.1]}}, "backward": {"rev-vdW-DF2_zero_point_change_to_the_top_eV": -0.08, "rev-vdW-DF2_prefactor_over_the_top_at_300_°C_per_s": "2.6e+13", "log10_rate_constant_per_s": {"rev-vdW-DF2": [-4.8, -1.6, 0.7], "r²SCAN+rVV10": [-7.1, -3.4, -0.9], "optB88-vdW": [-5.5, -2.1, 0.2], "RPBE": [-3.2, -0.2, 1.9], "range": [3.9, 3.2, 2.8], "range_without_RPBE": [2.3, 1.8, 1.6]}}, "from_the_gas": {"about": "Of an ideal gas that is trapped at every collision, and then either leaves or takes this step, on 15 sites a nm².", "collisions_per_site_and_s_at_10_Pa": [18000.0, 16000.0, 15000.0], "log10_chance_per_collision": {"rev-vdW-DF2": [0.0, -0.1, -0.1], "r²SCAN+rVV10": [0.0, 0.0, 0.0], "optB88-vdW": [0.0, -0.1, -0.1], "RPBE": [-2.2, -2.1, -2.0], "range": [2.2, 2.1, 2.0], "range_without_RPBE": [0.0, 0.1, 0.1]}}}, "in_rev-vdW-DF2": {"apart": {"HF*": "F to 1 Mo", "F*": "F to 3 Mo", "H*": "H to 3 Mo"}, "along_the_path": {"before": {"eV_against_the_top_on_the_structures_mesh": -0.1, "parting_F1–H2_Å": 0.97, "bonded": "F to 1 Mo"}, "top": {"eV_against_the_top_on_the_structures_mesh": 0.0, "parting_F1–H2_Å": 1.16, "bonded": "F to 1 Mo; H to 1 Mo"}, "after": {"eV_against_the_top_on_the_structures_mesh": -1.84, "parting_F1–H2_Å": 2.76, "bonded": "F to 3 Mo; H to 3 Mo"}}, "at_the_top": {"bonds_to_the_slab_Å": {"F1–Mo(s)": [2.23], "H2–Mo(s)": [2.15]}, "own_bonds_Å": {"F1–H2": 1.16}, "bader_charge_e": -0.46, "bader_charges_e": {"F1": -0.68, "H2": 0.23}, "work_function_eV": {"clean": 4.84, "with_it": 5.02}, "d_band_centre_of_the_bonded_atoms_when_clean_eV": -0.21, "largest_move_of_a_slab_atom_Å": 0.08, "wavenumbers_cm-1": "936i 79 142 368 506 1092", "structure_Å": "F1 0.00 0.00 2.23; H2 0.24 0.94 1.59; Mo(s) -0.18 -0.53 0.08"}}, "notes": ["No barrier was sought between the gas and its adsorbed state."], "run_times": ["a search for a fragment's poses with the learned potential PET-MAD (66 atoms): 83 s on 16 vCPUs (AMD EPYC).", "a search for a step's saddles with the learned potential PET-MAD (66 atoms): 388 s on 16 vCPUs (AMD EPYC).", "rev-vdW-DF2 search for a saddle and its ends in our DFT code, with the learned potential PET-MAD choosing the steps (66 atoms): 316 s on 16 vCPUs (AMD EPYC).", "rev-vdW-DF2 relaxation of a slab in our DFT code (64 atoms): 29 s on 16 vCPUs (AMD EPYC).", "rev-vdW-DF2 single point on a slab in our DFT code, with a search for lower electronic states, 3 runs (64 to 66 atoms): 19 to 242 s each on 16 vCPUs (AMD EPYC).", "r²SCAN+rVV10 single point on a slab in our DFT code, with a search for lower electronic states, 2 runs (64 to 66 atoms): 123 to 141 s each on 16 vCPUs (AMD EPYC).", "optB88-vdW single point on a slab in our DFT code, with a search for lower electronic states, 2 runs (64 to 66 atoms): 37 to 39 s each on 16 vCPUs (AMD EPYC).", "RPBE single point on a slab in our DFT code, with a search for lower electronic states, 2 runs (64 to 66 atoms): 28 to 32 s each on 16 vCPUs (AMD EPYC).", "searches for saddles and their ends with a learned potential, and not DFT (66 atoms): 13 s on one shared H100.", "rev-vdW-DF2 force constants of an adsorbate by finite differences in our DFT code (66 atoms): 123 s on 16 vCPUs (AMD EPYC)."]}